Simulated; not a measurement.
{"formula": "Cu2CdGeSe4", "space_group": "Pmn2_1", "property": "point defect", "of": {"defect": "In on Cd's site"}, "method": {"name": "HSE06 supercell at one k-point, with the atoms held where r²SCAN left them after a search in PBEsol, and corrected for its size", "program": "VASP 6.6.1, with our DFT code for the band gap and the permittivities, and pydefect 0.10.1 for the correction"}, "notes": ["A shallow level's depth isn't the hybrid's own, since the model takes its mass and permittivity from the study in r²SCAN.", "The remaining notes are on the crystal's structure and ground state.", "r²SCAN puts Cu's and Ag's filled d levels too high, so such a compound's gap is typically 0.6 to 1.1 eV too narrow, and can close."], "caution": "Some of these results are doubtful; see the notes after them.", "values": {"host_band_gap_eV": 0.94, "stable_charges": [1, 0], "transition_levels": [{"charges": "+1/0", "above_valence_band_eV": 0.94, "below_conduction_band_eV": 0.0, "kind": "shallow donor"}]}, "structure": {"cell": {"a": 8.102, "b": 6.891, "c": 6.62}, "sites": [["Cu", "4b", 0.2486, 0.1723, 0], ["Cd", "2a", 0, 0.3446, 0.4961], ["Ge", "2a", 0, 0.6745, 0.995], ["Se", "2a", 0, 0.3389, 0.8984], ["Se", "2a", 0, 0.7048, 0.3575], ["Se", "4b", 0.2336, 0.8463, 0.8627]], "relaxed_in": "r²SCAN", "starting_structure": "a calculated one from the Open Quantum Materials Database"}, "ground_state": {"method": "r²SCAN", "program": "our DFT code", "energy_above_hull_meV_per_atom": 6, "magnetic_order": "none"}, "notes_on_the_results": {"notes": ["Charges from +1 to −1 were calculated, in a supercell of 48 atoms whose images lie 9.6 Å apart. There, at one mean-value k-point, away from Γ, VASP relaxed eleven defect structures with PBEsol, and then, with r²SCAN, the best at each charge that the defect held. A relaxation stops, often at its first step in the second functional, once it is predicted to gain under 4 meV more in the first or 8 meV in the second, and that gain is counted. One that runs out of steps may have up to 50 meV left. The size correction (after Kumagai and Oba) uses a static permittivity of 12.0 to 12.6 by axis, from our DFT code's perturbation theory with r²SCAN. That functional gives this crystal a direct gap of only 0.21 eV, so the permittivity is a rough one, from a coarse k-mesh that avoids the points of high symmetry.", "VASP then ran HSE06 on two of the defect's structures and on the perfect cell, with the atoms held. Those are the states that were stable in r²SCAN or might become so, and the hybrid hasn't tested any other charge. The valence-band top is the perfect cell's highest level, moved by r²SCAN's step from its k-point to the true top, and the gap of 0.9 eV is HSE06's by our DFT code.", "As the Fermi level rises through the gap, the defect's charge goes from +1 to 0. (+1/0) is shallow: no deeper state of its electron was found, and a hydrogen-like model with a calculated band mass of 0.09 free-electron masses binds it by under 0.01 eV. No negative state was found to be stable in the gap.", "Counting from the valence-band top, the study from r²SCAN's energies, in the same gap, has (+1/0) shallow, under 0.01 eV from the conduction-band bottom by a hydrogen-like model.", "At a charge of +1, it has 4 Se at 2.61 to 2.64 Å, where Cd had 4 Se at 2.65 to 2.68 Å.", "At a charge of −1 the extra electrons spread widely from each of the search's usual starting structures that settled in PBEsol, whose conduction band lies too low. So four distorted starting structures were relaxed again at a k-point where that band lies 0.34 eV higher. The lowest structure that kept those electrons localised was relaxed in r²SCAN at the usual k-point, and kept them there too.", "With so narrow a gap in r²SCAN the bands are far from parabolic, so the band mass is rough, and so is a shallow level's depth. Only the nearest neighbours are listed, so longer bonds may be left out.", "Another form of this crystal is 3 meV per atom lower, so this one may be unstable to a distortion that this supercell can't hold."], "on_the_method": {"known_error": "Twenty donors' levels were 0.13 eV from measured ones on average, but the eight deeper than 0.1 eV were 0.3 off and the worst 1.2."}}, "run_times": {"this_property": ["Our DFT code, r²SCAN single point (16 atoms, 36 k-points): 26 s on 4 vCPUs (AMD EPYC).", "Our DFT code, HSE06 single point, 2 runs (16 atoms, 54 k-points): 4.3 to 4.7 min each on 16 vCPUs (AMD EPYC).", "Our DFT code, HSE06 single point with band energies (16 atoms, 54 k-points, bands at 4 k-points): 7.3 min on 16 vCPUs (AMD EPYC).", "Our DFT code, r²SCAN single point with band energies (16 atoms, 54 k-points, bands at 4 k-points): 33 s on 4 vCPUs (AMD EPYC).", "Our DFT code, r²SCAN DFPT permittivity and Born charges with their ground state (16 atoms, 36 k-points): 11 min on 16 vCPUs (AMD EPYC).", "Our DFT code, r²SCAN DFPT Γ-point phonons with their ground state (16 atoms, 36 k-points): 98 min on 16 vCPUs (AMD EPYC).", "pydefect, finite-size charge corrections, 12 runs: 2 to 3 s each on 4 vCPUs (AMD EPYC), summing to 27 s.", "Its runs, timed or not, include those on the perfect crystal, and the semilocal search for the defect's structures."]}}